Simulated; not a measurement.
{"formula": "C6H8N2O6", "space_group": "C2/c", "property": "band gap", "method": {"name": "HSE06, without phonons or spin–orbit coupling, but for the values that name the coupling", "program": "dft", "known_error": "In our tests on crystals of molecules or rare-gas atoms, HSE06's gap was 2 to 4.6 eV narrower than our G₀W₀'s and 3.8 narrower than one measured band gap, though 0.3 above one edge of absorption."}, "notes": ["HSE06's band edges were sought on its k-mesh, at points where the ground state's bands lie at or near their edges, and where its own levels pointed to a narrower gap. So a place that symmetry doesn't fix is usually taken from those bands, and is only rough.", "Coordinates of k are in the reciprocal axes of the conventional cell."], "structure": {"cell": {"a": 5.251, "b": 12.82, "c": 11.351, "beta": 99.64}, "sites": [["C", "8f", 0.0858, 0.0487, 0.2089], ["C", "8f", 0.0984, 0.2271, 0.216], ["C", "8f", 0.1516, 0.0461, 0.6428], ["H", "8f", 0.0527, 0.2488, 0.5438], ["H", "8f", 0.0731, 0.3485, 0.9123], ["H", "8f", 0.096, 0.3985, 0.4464], ["H", "8f", 0.187, 0.2982, 0.191], ["O", "8f", 0.0058, 0.1163, 0.8839], ["O", "8f", 0.0646, 0.3246, 0.544], ["O", "8f", 0.1198, 0.4582, 0.3879], ["N", "8f", 0.1822, 0.1383, 0.1763]], "relaxed_in": "r²SCAN+rVV10", "starting_structure": "a measured one from the Crystallography Open Database"}, "values": {"band_gap_eV": 4.6, "gap_type": "indirect", "valence_top_at": "zone-boundary point k = (0.5, 0.5, −0.5)", "conduction_bottom_at": "near k = (0.31, 0, −0.12)", "least_direct_gap_eV": 4.63, "least_direct_gap_at": "near k = (0.31, 0, −0.12)", "band_gap_with_spin_orbit_eV": 4.6}, "ground_state": {"method": "r²SCAN+rVV10", "program": "dft", "energy_above_hull_meV_per_atom": 180, "band_gap_eV": 3.38, "magnetic_order": "none"}, "notes_on_the_results": {"notes": ["Spin–orbit coupling doesn't change the gap in r²SCAN on this structure, and so is taken not to change HSE06's.", "The remaining notes are on the crystal's structure and ground state.", "Its volume ends 7% smaller than in the measured structure from which it began. The calculation leaves out thermal and zero-point expansion.", "Another structure of this formula, in space group P-1, made of separate C₆H₄O₄N₂ and H₂O groups whose atoms are bonded differently, lies 16 meV per atom below the crystal."]}, "run_times": {"this_property": ["HSE06 single point with band energies (44 atoms, 20 k-points, bands at 5 k-points): 38 s on 16 vCPUs (Intel Xeon).", "r²SCAN single point (44 atoms, 30 k-points): 19 s on 4 vCPUs (Intel Xeon).", "r²SCAN single point (44 atoms, 120 k-points): 11 s on 16 vCPUs (Intel Xeon).", "r²SCAN single point with band energies, 3 runs (44 atoms, 30 k-points): from 11 s (bands at 30 k-points) to 20 s (bands at 67 k-points) on 16 vCPUs (Intel Xeon), summing to 45 s.", "r²SCAN+SOC single point with band energies (44 atoms, 30 k-points, with a search for the band edges over many further k-points): 55 s on 16 vCPUs (Intel Xeon).", "Together these used 41 vCPU-minutes.", "Of these, the runs added for a study of the band edges with spin–orbit coupling (methods run: r²SCAN, r²SCAN+SOC) used 31 vCPU-minutes.", "A calculation may also rest on runs that weren't added for it."]}}